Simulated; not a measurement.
{"formula": "MgMn2(PO4)2F2", "space_group": "P1", "property": "relaxed structure and formation energy", "method": {"name": "r²SCAN+U (U = 1.7 eV on Mn)", "program": "dft", "known_error": "On oxides and halides with a U in our tests, it missed measured formation enthalpies by 0.03 eV per atom and volumes by 1% on average. Its competing phases and elements may have used any of our builds. Put on one zero, their energies agreed within 0.13 meV per atom in nine of ten, but about one magnetic run in fifty ended in another state."}, "notes": ["A learned potential took the relaxation's first steps, and DFT finished it. No distortion of lower symmetry was looked for, except any that an order of spins or orbitals brings, so the crystal may be unstable against one.", "The hull is built from a list of measured and predicted phases of these elements, in the same method. Most of those were relaxed by a learned potential and then loosely by DFT, which in a few left the potential's cell as it was.", "The energies of the metals with a U, and of O₂, F₂ and Cl₂, each have a shift that is fitted to measured formation enthalpies.", "In our tests on fluorides of Cr and Co, the method favoured the metal's higher valence by about 0.2 eV per metal atom, which bears on the energy above the hull.", "A label such as Mn1 counts that element's sites, in the structure's order.", "The relaxed crystal is itself among the listed phases, one from the Materials Project.", "In our tests on oxides, the gap in r²SCAN with a U missed measured ones by 0.5 eV on average, and was about as often too wide as too narrow.", "r²SCAN+U can choose the wrong magnetic order, or give one to a crystal that really has none."], "caution": "Some of these results are doubtful; see the notes after them.", "structure": {"cell": {"a": 5.129, "b": 5.35, "c": 7.379, "alpha": 107.37, "beta": 108.01, "gamma": 98.68}, "sites": [["Mg", "1a", 0, 0, 0], ["Mn", "1a", 0.4582, 0.7476, 0.176], ["Mn", "1a", 0.9547, 0.2608, 0.6555], ["P", "1a", 0.366, 0.3091, 0.406], ["P", "1a", 0.5506, 0.2154, 0.9289], ["O", "1a", 0.2215, 0.1121, 0.8232], ["O", "1a", 0.2341, 0.3904, 0.5662], ["O", "1a", 0.2588, 0.4124, 0.2312], ["O", "1a", 0.2628, 0.9926, 0.288], ["O", "1a", 0.6379, 0.5255, 0.0303], ["O", "1a", 0.6505, 0.0648, 0.0733], ["O", "1a", 0.6899, 0.4105, 0.5136], ["O", "1a", 0.71, 0.1318, 0.7821], ["F", "1a", 0.12, 0.6569, 0.927], ["F", "1a", 0.7788, 0.887, 0.4146]], "relaxed_in": "r²SCAN+U (U = 1.7 eV on Mn)", "before_relaxation": {"source": "a calculated one from the Materials Project", "space_group": "P1", "cell": {"a": 5.203, "b": 5.419, "c": 7.494, "alpha": 107.61, "beta": 107.96, "gamma": 97.9}, "sites": [["Mg", "1a", 0, 0, 0], ["Mn", "1a", 0.4523, 0.7402, 0.1749], ["Mn", "1a", 0.9454, 0.2538, 0.6536], ["P", "1a", 0.3565, 0.3042, 0.4044], ["P", "1a", 0.5442, 0.2056, 0.928], ["O", "1a", 0.2187, 0.1062, 0.8224], ["O", "1a", 0.2202, 0.383, 0.5609], ["O", "1a", 0.2537, 0.409, 0.2312], ["O", "1a", 0.2567, 0.99, 0.2856], ["O", "1a", 0.6314, 0.513, 0.0308], ["O", "1a", 0.6427, 0.0507, 0.0681], ["O", "1a", 0.6765, 0.4042, 0.5136], ["O", "1a", 0.7082, 0.1258, 0.7845], ["F", "1a", 0.1108, 0.6525, 0.9259], ["F", "1a", 0.7734, 0.8809, 0.4147]]}}, "values": {"formation_energy_eV_per_atom": -2.568, "energy_above_hull_meV_per_atom": 74, "band_gap_eV": 1.57, "gap_is_direct": true, "least_direct_gap_eV": 1.57, "density_g_per_cm3": 3.4, "volume_Å3_per_atom": 11.8, "magnetic_order": "ferromagnetic", "kind_of_order_is_decided_in_this_method": true, "net_moment_μB_per_formula_unit": 8.0, "dimensions_of_bonding": 3, "is_polar": true, "nearest_neighbours_Å": {"P–O": 1.52, "Mn–F": 1.85, "Mn–O": 1.88, "Mg–F": 2.0}, "neighbours": {"Mg": "1 F at 2.00 Å and 5 O at 2.07 to 2.24 Å", "Mn1": "2 F at 1.85 and 1.97 Å and 4 O at 1.90 to 2.27 Å [MnF₂O₄ octahedron, uneven bonds, angles 81 to 98°]", "Mn2": "4 O (2 at 1.88, 1 at 1.94 and 1 at 1.98 Å) and 2 F at 2.08 and 2.26 Å [MnO₄F₂ octahedron, uneven bonds, angles 82 to 96°]", "P1 and P2": "4 O at 1.52 to 1.57 Å", "O1, O3, O4 and O8": "1 P at 1.53 to 1.57 Å, 1 Mn at 1.92 to 2.14 Å and 1 Mg at 2.13 to 2.24 Å", "O2, O5 and O7": "1 P at 1.52 to 1.53 Å and 1 Mn at 1.88 to 1.90 Å (P–O–Mn 128 to 143°)", "O6": "1 P at 1.53 Å, 1 Mg at 2.07 Å and 1 Mn at 2.27 Å", "F1": "2 Mn at 1.97 and 2.26 Å and 1 Mg at 2.00 Å", "F2": "2 Mn at 1.85 and 2.08 Å (134° apart)"}, "shortest_distances_of_other_pairs_Å": {"Mg–Mn": 3.02, "Mn–Mn": 3.61}, "lowest_mixture_of_other_formulas": [{"formula": "MnPO4", "space_group": "P2_1/c", "share_of_atoms": 0.8, "formation_energy_eV_per_atom": -2.34, "structure_is_by_analogy": true}, {"formula": "MgF2", "space_group": "P4_2/mnm", "share_of_atoms": 0.2, "formation_energy_eV_per_atom": -3.849, "structure_is_from": "the Materials Project"}], "energy_above_that_mixture_meV_per_atom": 74}, "notes_on_the_results": {"notes": ["Through its 5 O and 1 F, Mg shares edges with 2 Mn and 2 P, and corners with 3 Mn and 1 P. Through its 4 O and 2 F, Mn1 shares an edge with 1 Mg, and corners with 2 Mg, 2 Mn (Mn–F–Mn 125 to 134°) and 4 P. Through its 4 O and 2 F, Mn2 shares an edge with 1 Mg, and corners with 1 Mg, 2 Mn (Mn–F–Mn 125 to 134°) and 4 P. Through its 4 O, P1 shares an edge with 1 Mg, and corners with 4 Mn. Through its 4 O, P2 shares an edge with 1 Mg, and corners with 1 Mg and 4 Mn.", "The formation energy is relative to hcp Mg, Mn's fitted energy, black P (measured enthalpies usually start from red P or else from white P, which lies higher), O₂'s fitted energy and F₂'s fitted energy.", "Another structure of this formula, one from the Materials Project in space group P-1, lies 18 meV per atom below the crystal. That structure has a formation energy of −2.586 eV per atom and 11.7 Å³ per atom, and is listed with 15 atoms in its primitive cell. On its own mesh of k-points, that structure's gap is 1.5 eV in r²SCAN+U (a full calculation may find another magnetic order, and a gap that differs by about 1 eV).", "Occupations of the d shells' natural orbitals, out of 1 for each spin, with U = 1.7 eV on Mn: Mn1, majority 1.00 × 2, 0.99 × 2, 0.41 and minority 0.22, 0.13, 0.08, 0.06, 0.05; Mn2, majority 1.00, 0.99 × 2, 0.98, 0.42 and minority 0.23, 0.11, 0.09, 0.06 × 2.", "The electrons with a U may settle in several states, and this is the lowest that a search found in this cell.", "The band gap is direct, at the zone-boundary point k = (0.5, 0, −0.5). Both edges of the gap belong to the majority spin. Here k is in the reciprocal axes of the conventional cell."]}, "run_times": {"relaxation_and_ground_state": ["The learned potential PET-OMat, first guess at the structure, which DFT may not use (15 atoms): 11 s on 4 vCPUs (AMD EPYC).", "r²SCAN+U single point, 30 runs (spin-polarised): from 7 s (15 atoms, 60 k-points, light settings) to 64 s (30 atoms, 150 k-points) on 16 vCPUs, summing to 11 min.", "r²SCAN+U single point, 2 runs (15 atoms, 40 k-points, spin-polarised, light settings): 16 to 17 s each on 4 vCPUs (AMD EPYC).", "r²SCAN+U search for the lowest filling of the orbitals, 2 runs (15 atoms, 18 k-points, spin-polarised, light settings): 17 to 34 s each on 4 vCPUs (AMD EPYC).", "r²SCAN+U relaxation, 3 runs (spin-polarised): from 13 s (15 atoms, 60 k-points, 5 steps) to 28 s (30 atoms, 30 k-points, 6 steps) on 16 vCPUs, summing to 63 s.", "r²SCAN+U single point with band energies, 2 runs (15 atoms, 300 k-points, spin-polarised): 43 s (bands at 56 k-points) and 58 s (bands at 184 k-points) on 16 vCPUs (AMD EPYC).", "Together these used 3.7 vCPU-hours."]}}